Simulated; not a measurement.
{"formula": "Mg6CuAu5", "space_group": "Cmmm", "property": "optical response and colour of a metal", "method": {"name": "r²SCAN", "program": "dft", "known_error": "In our tests on 21 metals, its reflectance near 633 nm missed the measured one by 4 percentage points in the median, but by 19 to 28 in copper, TiN and AuAl₂, and in an earlier test by 38 in VN."}, "notes": ["The spectrum is that of independent particles, without local fields or spin–orbit coupling. The free electrons' damping isn't calculated, but taken as 0.1 eV. The transitions between bands are smeared by 0.1 eV, and their lifetimes, which would smooth peaks and dips, are left out.", "A reflectance is a flat surface's at normal incidence, and the colour is that of its mirror reflection in daylight. They and ε are means over polarisations. The film is free-standing and has that mean ε, and the sunlight is AM1.5G. The sphere is far smaller than the wavelength, and a value for a range is a mean over photon energy.", "r²SCAN puts the filled d bands of Au too high, so any transitions from them begin too low, in a true metal by some tenths of an eV.", "The lowest plasmon is taken as the first energy at which ε₁ rises through zero with an ε₂ under 2, or under 5 if that zero is sharp. The strongest peak of energy loss can lie far higher."], "values": {"unscreened_plasma_energy_of_free_electrons_eV": 8.0, "least_unscreened_plasma_energy_over_polarisations_eV": 7.73, "polarisation_of_plasmon_and_onset": "none, as they are those of the mean ε", "lowest_plasmon_eV": 7.84, "interband_onset_eV": null, "reflectance_percent": {"450 nm": 86, "550 nm": 87, "633 nm": 86, "650 nm": 85}, "permittivity_at_633_nm": {"ε1": -30, "ε2": 15}, "interband_ε2": {"0.5 eV": 47, "0.75 eV": 25, "1 eV": 21, "1.25 eV": 26, "1.5 eV": 32, "2 eV": 13, "3 eV": 3.1, "5 eV": 2.8}, "plasmonic_quality_−ε1/ε2_at_633_nm": 2.0, "colour_CIELAB": {"L*": 95, "a*": -1, "b*": 0, "C*": 1}, "sunlight_absorbed_by_an_opaque_piece_percent": 15, "daylight_through_a_10_nm_film_percent": 23, "width_of_hyperbolic_range_eV": 0.0, "absorption_of_a_small_sphere_in_water_um2_per_um3": {"400 to 700 nm": 8.2, "700 to 1350 nm": 2.2}, "mean_interband_ε2_from_800_to_2500_nm": 27}, "structure": {"cell": {"a": 4.61, "b": 13.844, "c": 6.444}, "sites": [["Mg", "4k", 0, 0, 0.2507], ["Mg", "8n", 0, 0.3347, 0.2459], ["Cu", "2b", 0.5, 0, 0], ["Au", "2c", 0.5, 0, 0.5], ["Au", "4i", 0, 0.1608, 0], ["Au", "4j", 0, 0.1703, 0.5]], "relaxed_in": "r²SCAN", "starting_structure": "a calculated one from the Alexandria database"}, "ground_state": {"method": "r²SCAN", "program": "dft", "energy_above_hull_meV_per_atom": 16, "magnetic_order": "none"}, "notes_on_the_results": {"notes": ["The free electrons' plasma energy is 8.00 eV (8.1 along a, 7.7 along b and 8.2 along c). With the transitions between bands, the lowest plasmon lies at 7.84 eV, where the mean ε₁ rises through zero and ε₂, with the free electrons' part, is 2.0. By axis, the lowest plasmons are: 7.87 eV along a, 7.79 eV along b and 7.90 eV along c.", "Up to 8 eV, the mean ε₂ of the transitions between bands has local peaks of 32 at 1.4 eV and 3.9 at 5.6 eV. It is already over 1 at 0.3 eV, the lowest energy that is looked at, so no onset is given. A clear window, in which it stays under 1 just above the plasmon, is looked for only where the plasmon lies under 5 eV.", "Between 0.5 and 5 eV, a small sphere of it in water absorbs with its most prominent peak at 4.14 eV, where its cross-section for each volume is 242 μm² per μm³ and ε is −3.4 + 1.7i. The sphere's plasmon needs ε₁ near −3.5 and a small ε₂.", "From 7.80 eV to 7.90 eV, ε₁ is negative for one polarisation and positive for another. But to count as hyperbolic it has to be larger in size than ε₂ in both, and no such range is 0.05 eV wide. Within that stretch it comes nearest at 7.83 eV, where ε is −0.02 + 1.9i along a, 0.02 + 2.0i along b and −0.01 + 2.0i along c."]}, "run_times": {"this_property": ["r²SCAN single point with independent-particle optics (12 atoms, 320 k-points, 80-point k-mesh for the optics, 151 bands, k·p interpolation between the k-points): 1.9 min on 4 vCPUs (AMD EPYC)."]}}